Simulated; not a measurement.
{"formula": "Rh5CuAl4", "space_group": "P4/mmm", "property": "relaxed structure and formation energy", "method": {"name": "r²SCAN", "program": "dft", "known_error": "On alloys and other crystals with few anions or none in our tests, it missed measured formation enthalpies by 0.05 eV per atom and volumes by 1.5% on average. Its competing phases and elements may have used any of our builds. Put on one zero, their energies agreed within 0.13 meV per atom in nine of ten, but about one magnetic run in fifty ended in another state."}, "notes": ["A learned potential took the relaxation's first steps, and DFT finished it. No distortion of lower symmetry was looked for, except any that an order of spins or orbitals brings, so the crystal may be unstable against one.", "The hull is built from a list of measured and predicted phases of these elements, in the same method. Most of those were relaxed by a learned potential and then loosely by DFT, which in a few left the potential's cell as it was.", "In our tests the cohesive energies of 22 transition metals missed by 0.4 eV per atom on average, and a compound carries its elements' errors in proportion.", "The states at the Fermi level are averaged over about 0.1 eV.", "A label such as Rh1 counts that element's sites, in the structure's order.", "The formation energy is relative to fcc Rh, fcc Cu and fcc Al.", "Our list of phases has no other structure of this formula, so none was compared."], "structure": {"cell": {"a": 2.972, "c": 14.828}, "sites": [["Rh", "1a", 0, 0, 0], ["Rh", "2g", 0, 0, 0.1993], ["Rh", "2g", 0, 0, 0.3979], ["Cu", "1d", 0.5, 0.5, 0.5], ["Al", "2h", 0.5, 0.5, 0.1017], ["Al", "2h", 0.5, 0.5, 0.3058]], "relaxed_in": "r²SCAN", "before_relaxation": {"source": "a calculated one from the Open Quantum Materials Database", "space_group": "P4/mmm", "cell": {"a": 2.998, "c": 14.99}, "sites": [["Rh", "1a", 0, 0, 0], ["Rh", "2g", 0, 0, 0.1989], ["Rh", "2g", 0, 0, 0.397], ["Cu", "1d", 0.5, 0.5, 0.5], ["Al", "2h", 0.5, 0.5, 0.1015], ["Al", "2h", 0.5, 0.5, 0.3054]]}}, "values": {"formation_energy_eV_per_atom": -0.948, "energy_above_hull_meV_per_atom": 26, "cohesive_energy_eV_per_atom": 5.49, "band_gap_eV": 0.0, "states_at_fermi_level_per_eV_per_atom": 0.29, "unenhanced_sommerfeld_coefficient_mJ_per_K2_per_mol_of_atoms": 0.68, "density_g_per_cm3": 8.7, "volume_Å3_per_atom": 13.1, "magnetic_order": "none", "dimensions_of_bonding": 3, "is_polar": false, "nearest_neighbours_Å": {"Rh–Al": 2.51, "Rh–Cu": 2.59}, "neighbours": {"Rh1": "8 Al at 2.59 Å and 6 Rh (2 at 2.96 and 4 at 2.97 Å)", "Rh2": "8 Al (4 at 2.55 and 4 at 2.63 Å) and 6 Rh (1 at 2.94, 1 at 2.96 and 4 at 2.97 Å)", "Rh3": "4 Al at 2.51 Å, 4 Cu at 2.59 Å and 6 Rh (1 at 2.94, 4 at 2.97 and 1 at 3.03 Å)", "Cu": "8 Rh at 2.59 Å, 2 Al at 2.88 Å and 4 Cu at 2.97 Å", "Al1": "8 Rh (4 at 2.55 and 4 at 2.59 Å) and 6 Al (4 at 2.97, 1 at 3.02 and 1 at 3.03 Å)", "Al2": "8 Rh (4 at 2.51 and 4 at 2.63 Å), 1 Cu at 2.88 Å and 5 Al (4 at 2.97 and 1 at 3.03 Å)"}, "lowest_mixture_of_other_formulas": [{"formula": "Rh6CuAl5", "space_group": "Cmmm", "share_of_atoms": 0.6, "formation_energy_eV_per_atom": -1.013, "structure_is_by_analogy": true}, {"formula": "Rh4CuAl3", "space_group": "R-3m", "share_of_atoms": 0.4, "formation_energy_eV_per_atom": -0.917, "structure_is_by_analogy": true}], "energy_above_that_mixture_meV_per_atom": 26}, "notes_on_the_results": {"notes": ["The relaxed crystal is itself among the listed phases, one from OQMD.", "No lower state came from starting with parallel or opposed spins.", "Its electrons could fill whole bands, but these overlap the next by at least 1.58 eV."]}, "run_times": {"relaxation_and_ground_state": ["The learned potential PET-MAD, first guess at the structure, which DFT may not use (10 atoms): 13 s on 4 vCPUs (AMD EPYC).", "r²SCAN single point, 7 runs (10 atoms): from 8 s (64 k-points, spin-polarised) to 19 s (288 k-points, spin-polarised, light settings) on 4 vCPUs (AMD EPYC), summing to 99 s.", "r²SCAN single point, 4 runs (20 atoms, 144 k-points, spin-polarised, light settings): 10 to 16 s each on 16 vCPUs (AMD EPYC), summing to 48 s.", "r²SCAN relaxation (10 atoms, 324 k-points, 6 steps): 9 s on 16 vCPUs (AMD EPYC).", "r²SCAN single point with band energies (10 atoms, 507 k-points, bands at 169 k-points): 9 s on 16 vCPUs (AMD EPYC).", "Together these used 25 vCPU-minutes."]}}